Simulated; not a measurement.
{"formula": "BaAgScSe3", "space_group": "Pnma", "property": "Bader charges", "method": {"name": "r²SCAN+rVV10, with Bader's analysis of the density", "program": "our DFT code", "known_error": "In our tests on over 100 crystals, our DFT code's and VASP's mean charges of an element differed by 0.01 e in the median, and by about 0.3 e at most, in perchlorates, where our DFT code's match a calculation with all the electrons."}, "notes": ["Sites are numbered by element in the order of the structure's list, and are given only where an element's atoms differ by 0.05 e or more.", "A Bader charge is not an oxidation state: in a salt it's usually smaller, and in an alloy it also counts how the atoms share the space.", "Our own script averages the atoms' charges, and gives any maximum of the density on a bond between two like atoms of a non-metal or metalloid to those atoms.", "The remaining notes are on the crystal's structure and ground state.", "r²SCAN+rVV10 puts Cu's and Ag's filled d levels too high, so such a compound's gap is typically 0.6 to 1.1 eV too narrow, and can close."], "structure": {"cell": {"a": 14.058, "b": 4.133, "c": 10.495}, "sites": [["Ag", "4c", 0.0066, 0.25, 0.0916], ["Ba", "4c", 0.2677, 0.25, 0.548], ["Sc", "4c", 0.4834, 0.25, 0.8357], ["Se", "4c", 0.1096, 0.25, 0.862], ["Se", "4c", 0.1399, 0.25, 0.2662], ["Se", "4c", 0.4075, 0.25, 0.0696]], "relaxed_in": "r²SCAN+rVV10", "starting_structure": "a calculated one from the Open Quantum Materials Database"}, "values": {"mean_charges_e": {"Ag": 0.16, "Ba": 1.44, "Sc": 1.81, "Se": -1.14}, "charges_of_unlike_sites_e": {"Se1": -0.96, "Se2": -1.19, "Se3": -1.27}, "mean_basin_volumes_Å3": {"Ag": 19.1, "Ba": 26.5, "Sc": 11.0, "Se": 32.0}}, "ground_state": {"method": "r²SCAN+rVV10", "program": "our DFT code", "energy_above_hull_meV_per_atom": 0, "magnetic_order": "none"}, "run_times": {"this_property": ["Our DFT code, r²SCAN+rVV10 single point with Bader charges (24 atoms, 72 k-points): 29 s on 16 vCPUs (AMD EPYC)."]}}